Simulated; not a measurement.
{"formula": "C8H9F8N4NiP", "space_group": "P4/nmm", "property": "altermagnetism and spin splitting", "method": {"name": "r²SCAN+rVV10", "program": "dft", "known_error": "Its classing of a given order agreed with a second analysis for all 137 antiferromagnets in our tests, so it is as sure as the calculated order and structure."}, "notes": ["The remaining notes are on the crystal's structure and ground state.", "Without a U, the gap in r²SCAN+rVV10 of a compound with moments on an open d shell can be several times too narrow.", "r²SCAN+rVV10 can choose the wrong magnetic order, or give one to a crystal that really has none."], "values": {"is_altermagnet": false, "largest_spin_moment_within_a_sphere_μB": 1.65}, "structure": {"origin_choice": 2, "cell": {"a": 9.747, "c": 6.296}, "sites": [["Ni", "2a", 0.75, 0.25, 0], ["C", "16k", 0.0246, 0.5756, 0.1723], ["P", "2c", 0.25, 0.25, 0.4012], ["N", "8g", 0.1005, 0.8995, 0], ["H", "2b", 0.75, 0.25, 0.5], ["H", "16k", 0.0442, 0.6357, 0.3131], ["F", "2c", 0.25, 0.25, 0.1462], ["F", "2c", 0.25, 0.25, 0.6578], ["F", "4f", 0.75, 0.25, 0.3216], ["F", "8i", 0.25, 0.0832, 0.4023]], "relaxed_in": "r²SCAN+rVV10", "starting_structure": "a measured one from the Crystallography Open Database"}, "ground_state": {"method": "r²SCAN+rVV10", "program": "dft", "energy_above_hull_meV_per_atom": 182, "magnetic_order": "antiferromagnetic"}, "notes_on_the_results": {"notes": ["In the calculated order, spins are opposed in all of the Ni–Ni pairs at 6.30 Å and in all at 6.89 Å. The real crystal's pattern can be another.", "It isn't an altermagnet, since a translation takes one spin's atoms to the other's, which makes the two spins' bands the same at every k-point. None of the orders that were searched is one."]}}